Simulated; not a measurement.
{"fragment": "CHOH", "formula": "CH2O", "covered_by": "Br*, 7 in the cell, or 6.3 a nm²", "face": "Mo(321)", "about": "Part of a network of reactions for the thermal atomic layer deposition of Mo on itself. The slab was cut from the crystal at rev-vdW-DF2's lattice (a = 3.149 Å), and is 8.2 Å thick, with its lowest 45% of atoms held. It has narrow (110) terraces, between close-packed steps. In rev-vdW-DF2's tests of this slab with Cl, CO and an adatom, a finer k-mesh than the energies' moved an energy of adsorption by up to 0.02 eV (0.9%), a wider cell (where the site was the same) by 0.010 eV (0.5%), and more held layers by 0.007 eV (0.4%), where the percentages are of those energies' mean size.", "method": "Plane-wave PAW DFT in our DFT code. rev-vdW-DF2 made the structures and vibrations, from starts that learned potentials proposed, and r²SCAN+rVV10, optB88-vdW and RPBE are single points on those structures. optB88-vdW is close kin to rev-vdW-DF2, so their agreement shows little. RPBE has no dispersion, so it binds large fragments too weakly, to the slab and to each other. A star marks what is adsorbed. Energies are electronic, with no zero-point energy unless they say so. PET-MAD ran with D3 dispersion. The slab is Mo66, with its lowest 30 atoms held, in a cell of 1.11 nm² by 25 Å, with a dipole correction. Its k-mesh is 2×2 shifted for structures and 3×3 for energies, which are extrapolated from a Gaussian smearing of 0.2 eV. Each energy had a search for lower electronic states. rev-vdW-DF2's also tested for a magnet, and the other methods have spin only where it found one. In a bond or a structure the slab's atoms are marked (s) and the layer's (l), and z is from the slab's highest atom under the layer alone. Atoms count as bonded within 1.22 times the sum of their covalent radii plus 0.1 Å, and hollows of different stacking aren't told apart. Wavenumbers are with the slab held still, so by the reduced mass the stretch of a bond to one of its atoms is too low, by up to about half where that atom is much the lighter. The layer is held still too, so the stretch of a heavy atom's bond to one of its light atoms can be several times too low. The layer's copies are spectators, and whatever the equation names is added to them. Every structure has that same count, which stay whole on the slab but are arranged anew, and its energy is taken against the layer alone, as its own search arranged it, which needn't be the lowest way. What is added can squeeze the spectators into the rest of a small cell, which can cost more than on a wide face at this coverage. Only a metal atom that is added, bare or in a complex, may bond to spectators, and not if one of its ligands is their like. Any other bond to one counts as another species, and so as another step. Whether such a layer would form, or last at a process's temperature, isn't tested here.", "the_layer_alone_in_rev-vdW-DF2": {"copies_by_their_bonds": {"Br to 3 Mo": 4, "Br to 2 Mo": 3}}, "known_errors": ["Against 9 binding energies of H, O and small molecules on Ru, Rh and Ir, derived from measurements, the mean absolute error was 0.33 eV (29% of the mean size) in rev-vdW-DF2, 0.49 (43%) in r²SCAN+rVV10, 0.33 (29%) in optB88-vdW and 0.29 (25%) in RPBE. In rev-vdW-DF2, all of them were too strong. RPBE's error is mostly that of NH₃ and two alkanes, which it binds too weakly or not at all. In rev-vdW-DF2, 7 differences between them of over 0.2 eV (0.61 on average) were 25% off, and 100% had the right sign. So rev-vdW-DF2 missed our pass mark (0.2 eV and 25%, with differences under 50% off and 85% right in sign). Trends between faces are barely tested. No measured case had a halogen, a precursor or a large ligand, or was on Mo or a compound.", "That check is of clean faces. Among spectators only two values were checked, water's binding among O on Ru and CO's barrier to burning among O on Rh (with 0.44 of a layer, against the measured 0.5), and the mean absolute error was 0.18 eV (20% of the mean size) in rev-vdW-DF2, 0.33 (37%) in r²SCAN+rVV10, 0.18 (21%) in optB88-vdW and 0.27 (30%) in RPBE. These are too few for a pass.", "A lower arrangement may exist. A fragment that is no step's reactant has seldom had such a start.", "Of 161 random states and tops on covered faces, a search twice as long from another seed found one lower by over 0.1 eV for 29 (18%), by 1.12 eV at most, and only a higher one for 25. It found one for 1 of the 2 that had none.", "In 14 random cases with no spin in the narrower cells, VASP's r²SCAN+rVV10 gave the saddles' heights over their two ends within 0.008 eV of this program's on average (1.0% of their mean size), and 0.04 eV at worst."], "search": "The learned potential PET-MAD relaxed 68 starts, and then 64 changes to the lowest. Some were set aside, as it broke up (2 starts). Another learned potential relaxed the lowest again. DFT relaxed 5 of the proposed structures.", "reaction": "CH4(g) + H2O(g) → CHOH* + 2 H2(g)", "its_energy_eV": {"covered": {"rev-vdW-DF2": 1.23, "r²SCAN+rVV10": 1.31, "optB88-vdW": 1.27, "RPBE": 2.3, "range": "1.07 eV, 70% of their mean size (0.08 eV without RPBE)", "signs": "agree"}, "clean": {"rev-vdW-DF2": 0.91, "r²SCAN+rVV10": 1.03, "optB88-vdW": 0.93, "RPBE": 1.73}}, "rise_from_the_clean_face_eV": {"rev-vdW-DF2": 0.31, "r²SCAN+rVV10": 0.29, "optB88-vdW": 0.34, "RPBE": 0.56, "range": "0.27 eV, 72% of their mean size (0.05 eV without RPBE)", "signs": "agree"}, "in_rev-vdW-DF2": {"bonded": "C to 3 Mo; O to 1 Mo", "bonded_on_the_clean_face": "C to 3 Mo; O to 1 Mo", "bonds_to_the_slab_Å": {"C1–Mo(s)": [2.22, 2.23, 2.37], "O3–Mo(s)": [2.26]}, "own_bonds_Å": {"C1–H2": 1.1, "C1–O3": 1.47, "O3–H4": 1.0}, "bader_charge_e": -0.71, "bader_charges_e": {"C1": -0.23, "H2": 0.04, "O3": -1.04, "H4": 0.53}, "work_function_eV": {"the_layer_alone": 4.72, "with_it": 4.8}, "wavenumbers_cm-1": "171 253 300 397 489 664 793 841 1091 1292 2992 3196", "to_the_nearest_spectators_Å": ["H2–Br(l) 2.75", "H4–Br(l) 3.16", "H4–Br(l) 3.19"], "structure_Å": "C1 0.00 0.00 0.53; H2 0.65 -0.54 1.24; O3 -1.16 0.35 1.36; H4 -1.51 1.21 1.00; Mo(s) -0.02 -0.70 -1.58; Mo(s) 0.91 1.64 -0.68; Mo(s) -1.91 -1.31 0.01; Br(l) 3.05 -1.86 1.00; Br(l) -1.80 4.32 1.51; Br(l) -4.50 1.58 2.07"}, "run_times": ["a search for a fragment's layers with the learned potential PET-MAD (80 atoms): 1,200 s on 16 vCPUs (AMD EPYC).", "anneals by molecular dynamics, and relaxations with a learned potential, and not DFT (73 atoms): 96 s on one shared H100.", "relaxations with a learned potential, and not DFT, 2 runs (73 to 77 atoms): 1 to 2 s each on one shared H100.", "rev-vdW-DF2 relaxation of a slab in our DFT code, 10 runs (73 to 77 atoms): 66 to 157 s each on 16 vCPUs (AMD EPYC, Intel Xeon).", "rev-vdW-DF2 single point on a slab in our DFT code, with a search for lower electronic states, 3 runs (73 to 77 atoms): 28 to 418 s each on 16 vCPUs (AMD EPYC).", "a search for a fragment's poses with the learned potential PET-MAD (70 atoms): 116 s on 16 vCPUs (AMD EPYC).", "a search for a fragment's poses among spectators with the learned potential PET-MAD (77 atoms): 272 s on 16 vCPUs (AMD EPYC).", "r²SCAN+rVV10 single point on a slab in our DFT code, with a search for lower electronic states, 2 runs (73 to 77 atoms): 143 to 178 s each on 16 vCPUs (AMD EPYC).", "optB88-vdW single point on a slab in our DFT code, with a search for lower electronic states, 2 runs (73 to 77 atoms): 52 to 58 s each on 16 vCPUs (AMD EPYC).", "RPBE single point on a slab in our DFT code, with a search for lower electronic states, 2 runs (73 to 77 atoms): 48 to 56 s each on 16 vCPUs (AMD EPYC).", "rev-vdW-DF2 force constants of an adsorbate by finite differences in our DFT code (77 atoms): 435 s on 16 vCPUs (AMD EPYC)."]}